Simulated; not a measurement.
{"formula": "TbBi2O4I", "space_group": "P4/mmm", "property": "infrared spectrum", "method": {"name": "r²SCAN, from the harmonic vibrations at Γ and the Born charges", "program": "our DFT code", "known_error": "In our tests of r²SCAN on 200 measured infrared and Raman lines of 41 crystals, half of the frequencies were within 1.6% and nine in ten within 7%, soft ones worst, but no intensity was compared with a measurement; none of those tests used our PAW files with 4f in the core."}, "notes": ["By symmetry, the optical modes are 2A1g + B1g + 3Eg, seen in Raman spectra alone; 3A2u + 4Eu, seen in infrared spectra alone; and B2u, seen in neither.", "Only a few kinds of bond are examined in naming a mode's motion, so it may also stretch others.", "The lines are at their harmonic, transverse frequencies. Stability away from Γ wasn't calculated. Intensities are areas, averaged over directions and for a mole of the formula as it's written. A relative one has the largest as 100, and is null where symmetry forbids the line. Brackets give the direction of the field that is absorbed. Only the main shares of the kinetic energy are given.", "The values leave out spin–orbit coupling.", "The remaining notes are on the crystal's structure and ground state.", "Tb is calculated as trivalent, with its 4f electrons held in the core, so their moment and levels are left out. Its PAW file is pslibrary's, regenerated with an added f projector that was set by agreement with VASP.", "Tb's filled 4f level can really lie above the anions' bands, and narrow the gap greatly.", "The gap in r²SCAN is typically 20 to 30% too narrow, by our tests.", "With spin–orbit coupling a gap in r²SCAN is usually too narrow, so it needn't be nearer the real one than the gap without.", "The ground state's values with spin–orbit coupling are our DFT code's without it, plus the changes that VASP finds in r²SCAN, since our DFT code can't add it with our PAW files that hold 4f electrons in the core."], "caution": "The crystal's structure or ground state is in some doubt; see the notes after the results.", "values": {"infrared_active_lines": 7, "strongest_line_cm-1": 258, "its_intensity_km_per_mol": 4898, "total_intensity_km_per_mol": 7636, "highest_polar_longitudinal_frequency_cm-1": 515, "lines": [{"frequency_cm-1": 56, "symmetry": "Eu (⊥ c)", "relative_intensity": 3, "raman_active": false, "kinetic_energy": "I 83%"}, {"frequency_cm-1": 58, "symmetry": "Eg", "relative_intensity": null, "raman_active": true, "kinetic_energy": "Bi 96%"}, {"frequency_cm-1": 67, "symmetry": "A2u (∥ c)", "relative_intensity": 2, "raman_active": false, "kinetic_energy": "I 81%"}, {"frequency_cm-1": 105, "symmetry": "Eu (⊥ c)", "relative_intensity": 2, "raman_active": false, "kinetic_energy": "Tb 69%, Bi 29%"}, {"frequency_cm-1": 121, "symmetry": "A1g", "relative_intensity": null, "raman_active": true, "kinetic_energy": "Bi 96%"}, {"frequency_cm-1": 191, "symmetry": "A2u (∥ c)", "relative_intensity": 0, "raman_active": false, "kinetic_energy": "Tb 66%, Bi 33%"}, {"frequency_cm-1": 258, "symmetry": "Eu (⊥ c)", "relative_intensity": 100, "raman_active": false, "kinetic_energy": "O 90%", "motion": "stretches Tb–O and Bi–O"}, {"frequency_cm-1": 265, "symmetry": "Eg", "relative_intensity": null, "raman_active": true, "kinetic_energy": "O 96%", "motion": "stretches Bi–O"}, {"frequency_cm-1": 301, "symmetry": "B2u", "relative_intensity": null, "raman_active": false, "kinetic_energy": "O 100%", "motion": "stretches Tb–O and Bi–O"}, {"frequency_cm-1": 399, "symmetry": "A2u (∥ c)", "relative_intensity": 33, "raman_active": false, "kinetic_energy": "O 91%", "motion": "stretches Tb–O and Bi–O"}, {"frequency_cm-1": 427, "symmetry": "B1g", "relative_intensity": null, "raman_active": true, "kinetic_energy": "O 100%", "motion": "stretches Tb–O and Bi–O"}, {"frequency_cm-1": 445, "symmetry": "Eu (⊥ c)", "relative_intensity": 15, "raman_active": false, "kinetic_energy": "O 100%", "motion": "stretches Bi–O"}, {"frequency_cm-1": 450, "symmetry": "Eg", "relative_intensity": null, "raman_active": true, "kinetic_energy": "O 100%", "motion": "stretches Tb–O and Bi–O"}, {"frequency_cm-1": 534, "symmetry": "A1g", "relative_intensity": null, "raman_active": true, "kinetic_energy": "O 96%", "motion": "stretches Tb–O and Bi–O"}]}, "structure": {"cell": {"a": 3.918, "c": 9.684}, "sites": [["Tb", "1a", 0, 0, 0], ["Bi", "2h", 0.5, 0.5, 0.2549], ["O", "4i", 0, 0.5, 0.1426], ["I", "1b", 0, 0, 0.5]], "relaxed_in": "r²SCAN", "starting_structure": "a measured one from the Crystallography Open Database"}, "ground_state": {"method": "r²SCAN", "program": "our DFT code", "energy_above_hull_meV_per_atom": 0, "magnetic_order_without_4f_moments": "none"}, "notes_on_the_results": {"notes": ["The Born charges, as means over directions and each element's atoms, are 4.39 for Tb, 4.51 for Bi, −2.89 for O and −1.84 for I. A line's dipole needn't follow from the mean Born charges, since their principal values run from 3.74 to 5.68 for Tb, from 2.99 to 5.27 for Bi and from −4.02 to −2.22 for O.", "The remaining notes are on the crystal's structure and ground state.", "The ground state's band edges weren't searched for again with spin–orbit coupling, so its gap with that may be too wide."]}, "run_times": {"this_property": ["Our DFT code, r²SCAN DFPT Γ-point phonons, permittivity and Born charges with their ground state (8 atoms, 100 k-points, 400-point k-mesh for the field's response in a reduced basis, 864-point k-mesh for the sum of the electric susceptibility): 2.4 min on 16 vCPUs (AMD EPYC)."]}}